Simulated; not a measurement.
{"material": "amorphous SiO₂/largely crystalline HfO₂ with an oxide layer of 75% Nb and 25% Th", "family": "dipole layers between amorphous silica and largely crystalline hafnia", "design": {"dopant": "Nb", "codopant": "Th", "share": 25}, "added_cations_1e14_per_cm2": {"Nb": 5.44, "Th": 1.81}, "method": "Learned potentials made this structure. NEP89 quenched the two films, and PET-MAD relaxed them, and then, with every mass set to 25 u, melted the middle of the stack at 5000 K, held it at 3200 K for 4.5 ps, cooled it to 1400 K in 9 ps and then to 100 K, and relaxed it. r²SCAN at 500 eV (PAW, Γ point, dipole correction) then relaxed it for up to 12 steps, towards 0.12 eV/Å. Atoms tagged 0 stayed where the potentials put them, and those tagged 2 moved as one body. The undoped stacks' and crystalline oxides' values were calculated beforehand in the DFT code, with the same PAW files. A threshold shift is the vacuum step of a blank, which is the same stack with a layer of HfO₂, less this stack's.", "check_against_measurements": "This method missed its check: for six elements, differences between mean shifts were 0.32 V off, where 0.25 was allowed and predicting no change gives 0.44. That supports a large change's direction, and not its size. The other quantities are unchecked. No measured shift was compared for Nb. No measured shift was compared for Th.", "limits": "There is no silicon channel, gate metal or fixed charge, and the layer was put at the interface by hand. The potentials have no explicit long-range electrostatics. PET-MAD's energies favour large dipoles more than r²SCAN's do, so it probably exaggerates differences between layers. The slab's free faces can set its gap. The melt's height is fixed by an assumed volume for each oxide, which the added thickness mostly repeats.", "note": "This is one small glass. Its step scatters from glass to glass by 0.6 to 1.2 V, depending on the layer, so only the mean of many is a prediction. A state's shares are as the DFT code divides it among the atoms, and another division would give other shares.", "zero_of_the_shifts": "The blank only adds HfO₂ to HfO₂, which should shift nothing, yet its vacuum step lies 0.26 ± 0.05 V from that of the stack with no layer, for an unknown cause. So the zero of these shifts is unsure by about that much, and those from the blank were mostly more negative than the measured ones. This layer's mean shift is negative from the blank and positive from the stack with no layer, so the calculation doesn't show which way it moves a threshold.", "threshold_shift_of_all_cells_V": {"mean": -0.131, "standard_error": 0.058, "cells": 126, "mean_from_the_stack_with_no_layer": 0.15}, "r2SCAN": {"vacuum_step_hafnia_less_silica_eV": -0.414, "slab_gap_eV": 3.224, "highest_filled_state_shares": {"O": 0.95, "Si": 0.0, "Hf": 0.05, "Nb": 0.0, "Th": 0.0}, "lowest_empty_state_shares": {"O": 0.31, "Si": 0.01, "Hf": 0.05, "Nb": 0.62, "Th": 0.01}, "threshold_shift_V": -1.136, "largest_force_left_eV_per_angstrom": 0.879, "dopants": {"Nb": {"effective_coordination_number": 4.68, "oxygen_bond_angstrom": 1.914, "share_of_its_oxygens_on_Si": 0.25, "share_of_its_oxygens_on_Hf": 0.54}, "Th": {"effective_coordination_number": 6.21, "oxygen_bond_angstrom": 2.375, "share_of_its_oxygens_on_Si": 0.18, "share_of_its_oxygens_on_Hf": 0.45}}, "Si_O_Si_bridges": 43, "oxygens_on_one_Si": 10, "O_O_bonds": 0}, "structure_from_the_learned_potentials": {"cell_angstrom": [10.5, 10.5, 30.0], "elements": "O O Si O O O O O O O Si O O O Si Si O O Si Si O O Si Si O O Si O Si Si O Si Si Si Si Si O Si Si O Si O Si O O O O O Si O O O O O O Si O O O O O O O Si O O Si O O O O O Hf O O Hf O O O O O Hf Hf Hf O Hf O O O O Hf O O O Hf O O Hf Hf O O O O O O O Hf O O O Hf Hf Hf O O O O O O O O Hf O O O Hf Hf Hf O Hf O Hf O O Hf O O O O Hf Hf Hf O O O O Nb O O O O O Th Th Nb O O Nb O O O Nb O Nb O O O Nb O O O", "tags": "010111010010110100001001011111000111000000000101000011110111110111111000211212212211112222212211112211211212211121122121221121121222211211221221111111111111111111111111111", "positions_angstrom": [[8.918, 8.432, 8.467], [3.349, 0.212, 12.51], [9.775, 1.052, 7.233], [6.059, 2.206, 14.759], [9.347, 7.967, 11.042], [5.558, 0.772, 11.043], [4.837, 8.443, 8.065], [9.284, 6.452, 13.072], [6.283, 1.078, 8.681], [0.777, 1.049, 6.646], [5.418, 7.86, 13.056], [5.702, 6.305, 5.636], [0.369, 9.703, 10.065], [4.96, 6.415, 10.063], [7.134, 6.383, 6.509], [2.42, 6.796, 13.193], [3.78, 4.45, 5.382], [2.109, 9.531, 5.521], [1.842, 8.138, 6.362], [5.511, 2.351, 8.035], [5.564, 7.438, 17.456], [2.535, 3.349, 7.335], [4.111, 5.93, 6.032], [8.105, 3.697, 10.498], [6.579, 3.515, 7.812], [3.454, 9.053, 15.183], [0.599, 0.84, 9.951], [2.582, 5.524, 12.235], [5.751, 1.574, 16.261], [9.293, 9.122, 9.909], [4.159, 5.885, 7.656], [8.142, 3.76, 7.534], [2.794, 3.078, 8.904], [10.297, 2.678, 12.216], [1.602, 4.76, 11.226], [10.291, 6.989, 11.903], [8.94, 2.442, 6.934], [2.239, 0.499, 6.219], [9.228, 8.556, 6.876], [8.087, 7.658, 6.107], [5.133, 6.892, 8.499], [8.111, 5.044, 6.509], [3.501, 2.99, 6.071], [4.367, 2.756, 9.104], [4.866, 2.257, 6.561], [9.183, 3.72, 11.697], [2.849, 6.98, 5.713], [6.992, 4.816, 10.695], [3.508, 9.333, 8.394], [3.264, 0.193, 7.5], [6.653, 6.576, 8.051], [2.259, 8.384, 7.931], [7.989, 10.096, 10.251], [0.36, 5.784, 10.956], [1.182, 3.471, 12.1], [4.394, 10.204, 11.402], [0.204, 7.961, 6.419], [2.307, 4.313, 9.837], [7.604, 2.184, 10.583], [6.312, 6.72, 12.255], [5.414, 9.135, 12.115], [5.732, 10.435, 16.108], [8.663, 4.085, 9.045], [6.904, 0.814, 10.156], [3.649, 9.695, 9.995], [9.978, 2.175, 13.728], [5.709, 5.562, 11.251], [1.884, 1.748, 9.473], [10.489, 1.346, 11.352], [9.102, 10.183, 6.624], [2.8, 1.732, 5.288], [9.939, 0.973, 8.853], [10.316, 8.064, 24.285], [6.477, 7.497, 20.046], [5.004, 5.262, 21.047], [6.816, 2.816, 24.287], [1.507, 2.704, 20.871], [1.569, 4.11, 24.659], [3.316, 1.341, 22.898], [5.011, 2.722, 20.494], [10.314, 9.316, 22.701], [3.316, 2.815, 24.285], [10.087, 5.475, 16.807], [10.366, 9.09, 20.591], [8.618, 0.031, 21.062], [9.872, 9.053, 17.226], [8.566, 1.671, 24.712], [3.316, 6.592, 22.9], [6.817, 6.591, 22.899], [8.564, 9.36, 24.659], [8.566, 5.479, 23.187], [0.004, 10.172, 18.844], [10.317, 6.594, 22.896], [1.565, 1.669, 24.71], [1.489, 1.259, 19.367], [8.957, 3.705, 16.394], [8.663, 8.048, 20.875], [10.271, 3.861, 20.472], [3.316, 8.065, 24.287], [5.065, 1.669, 24.711], [3.69, 5.199, 18.834], [0.694, 4.247, 15.593], [10.315, 1.342, 22.899], [8.235, 7.829, 17.897], [2.972, 10.487, 18.967], [5.066, 6.919, 24.711], [8.403, 6.59, 19.528], [6.815, 9.315, 22.703], [10.315, 4.066, 22.705], [6.99, 4.656, 13.91], [7.01, 9.433, 20.618], [8.531, 2.633, 18.051], [6.817, 8.064, 24.286], [1.631, 8.098, 20.781], [1.453, 5.228, 20.746], [5.062, 4.11, 24.66], [8.562, 4.111, 24.661], [3.853, 7.569, 19.873], [6.816, 1.342, 22.9], [6.709, 5.157, 19.029], [8.568, 6.919, 24.712], [5.066, 0.229, 23.186], [2.585, 7.74, 17.657], [1.495, 0.071, 21.074], [3.316, 4.065, 22.702], [3.329, 3.777, 20.471], [6.58, 3.859, 20.663], [1.564, 0.229, 23.184], [8.638, 5.213, 21.094], [5.066, 5.479, 23.187], [5.065, 9.359, 24.66], [8.564, 0.23, 23.186], [6.815, 4.064, 22.704], [6.81, 9.905, 18.588], [3.294, 9.412, 20.551], [1.564, 9.36, 24.658], [2.761, 2.787, 18.705], [10.462, 2.563, 18.83], [3.316, 9.314, 22.702], [10.316, 2.815, 24.287], [1.907, 6.683, 19.329], [1.565, 5.48, 23.187], [1.564, 6.919, 24.712], [9.392, 4.905, 18.667], [8.377, 6.186, 15.751], [1.125, 7.642, 12.624], [5.077, 3.714, 13.998], [8.288, 9.45, 16.067], [5.138, 10.18, 21.045], [6.708, 2.126, 17.42], [1.538, 1.913, 15.963], [10.424, 7.448, 19.076], [3.077, 0.653, 14.72], [2.817, 3.883, 16.765], [6.728, 9.002, 17.005], [6.339, 7.794, 14.414], [1.03, 9.703, 16.006], [7.689, 6.298, 14.108], [0.129, 7.395, 16.334], [4.941, 4.493, 12.191], [3.469, 2.786, 13.952], [2.059, 8.09, 15.978], [1.353, 5.348, 17.802], [5.211, 6.464, 19.044], [2.17, 6.545, 14.773], [9.433, 1.276, 16.736], [8.238, 2.841, 20.068], [10.279, 2.474, 15.561], [3.884, 7.441, 13.117], [4.166, 1.912, 16.444], [4.586, 4.736, 15.418]]}, "structure_after_r2SCAN": {"cell_angstrom": [10.5, 10.5, 30.0], "elements": "O O Si O O O O O O O Si O O O Si Si O O Si Si O O Si Si O O Si O Si Si O Si Si Si Si Si O Si Si O Si O Si O O O O O Si O O O O O O Si O O O O O O O Si O O Si O O O O O Hf O O Hf O O O O O Hf Hf Hf O Hf O O O O Hf O O O Hf O O Hf Hf O O O O O O O Hf O O O Hf Hf Hf O O O O O O O O Hf O O O Hf Hf Hf O Hf O Hf O O Hf O O O O Hf Hf Hf O O O O Nb O O O O O Th Th Nb O O Nb O O O Nb O Nb O O O Nb O O O", "tags": "010111010010110100001001011111000111000000000101000011110111110111111000211212212211112222212211112211211212211121122121221121121222211211221221111111111111111111111111111", "positions_angstrom": [[8.918, 8.432, 8.467], [3.33, 0.303, 12.507], [9.775, 1.052, 7.233], [5.94, 2.312, 14.581], [9.324, 7.983, 11.037], [5.527, 0.851, 11.026], [4.837, 8.443, 8.065], [9.236, 6.479, 13.07], [6.283, 1.078, 8.681], [0.777, 1.049, 6.646], [5.385, 7.934, 12.993], [5.702, 6.305, 5.636], [0.364, 9.704, 10.066], [4.945, 6.453, 10.05], [7.134, 6.383, 6.509], [2.406, 6.826, 13.164], [3.78, 4.45, 5.382], [2.109, 9.531, 5.521], [1.842, 8.138, 6.362], [5.511, 2.351, 8.035], [5.57, 7.805, 17.246], [2.535, 3.349, 7.335], [4.111, 5.93, 6.032], [8.106, 3.723, 10.502], [6.579, 3.515, 7.812], [3.355, 9.129, 15.013], [0.595, 0.84, 9.958], [2.554, 5.539, 12.232], [5.601, 1.821, 16.129], [9.279, 9.141, 9.909], [4.159, 5.885, 7.656], [8.142, 3.76, 7.534], [2.794, 3.078, 8.904], [10.302, 2.696, 12.197], [1.593, 4.787, 11.189], [10.256, 7.004, 11.911], [8.94, 2.442, 6.934], [2.239, 0.499, 6.219], [9.228, 8.556, 6.876], [8.087, 7.658, 6.107], [5.133, 6.892, 8.499], [8.111, 5.044, 6.509], [3.501, 2.99, 6.071], [4.367, 2.756, 9.104], [4.866, 2.257, 6.561], [9.176, 3.737, 11.705], [2.849, 6.98, 5.713], [7.039, 4.894, 10.675], [3.508, 9.333, 8.394], [3.264, 0.193, 7.5], [6.653, 6.576, 8.051], [2.259, 8.384, 7.931], [7.976, 10.12, 10.249], [0.342, 5.813, 10.944], [1.184, 3.472, 12.028], [4.362, 10.277, 11.39], [0.204, 7.961, 6.419], [2.294, 4.343, 9.794], [7.583, 2.217, 10.595], [6.284, 6.774, 12.219], [5.422, 9.204, 12.042], [5.531, 10.684, 16.014], [8.663, 4.085, 9.045], [6.89, 0.842, 10.164], [3.632, 9.732, 9.985], [10.046, 2.249, 13.735], [5.73, 5.609, 11.204], [1.875, 1.759, 9.48], [10.464, 1.344, 11.353], [9.102, 10.183, 6.624], [2.8, 1.732, 5.288], [9.939, 0.973, 8.853], [10.326, 8.554, 24.024], [6.494, 8.002, 19.781], [5.043, 5.779, 20.783], [6.826, 3.306, 24.027], [1.525, 3.149, 20.605], [1.579, 4.599, 24.399], [3.326, 1.831, 22.637], [5.01, 3.241, 20.224], [10.324, 9.805, 22.441], [3.326, 3.305, 24.025], [10.022, 5.751, 16.68], [10.395, 9.524, 20.343], [8.631, 0.534, 20.748], [9.79, 9.559, 16.831], [8.576, 2.16, 24.451], [3.326, 7.082, 22.639], [6.827, 7.081, 22.639], [8.574, 9.849, 24.399], [8.576, 5.969, 22.926], [0.026, 10.531, 18.539], [10.327, 7.083, 22.635], [1.575, 2.158, 24.449], [1.51, 1.69, 19.085], [8.96, 3.737, 16.651], [8.648, 8.54, 20.701], [10.233, 4.268, 20.208], [3.326, 8.555, 24.026], [5.075, 2.159, 24.45], [3.661, 5.665, 18.593], [0.51, 4.464, 15.427], [10.325, 1.832, 22.638], [8.323, 8.31, 17.7], [3.032, 10.978, 18.708], [5.076, 7.409, 24.451], [8.46, 7.077, 19.355], [6.825, 9.804, 22.442], [10.325, 4.556, 22.444], [6.954, 4.747, 13.835], [7.026, 9.907, 20.363], [8.433, 2.306, 18.021], [6.827, 8.554, 24.026], [1.699, 8.575, 20.592], [1.488, 5.658, 20.524], [5.072, 4.6, 24.4], [8.572, 4.601, 24.401], [3.879, 8.049, 19.621], [6.826, 1.832, 22.639], [6.766, 5.642, 18.801], [8.578, 7.408, 24.451], [5.076, 0.718, 22.926], [2.435, 8.402, 17.579], [1.499, 0.543, 20.797], [3.326, 4.555, 22.441], [3.292, 4.236, 20.218], [6.605, 4.351, 20.4], [1.574, 0.719, 22.924], [8.58, 5.633, 20.864], [5.076, 5.969, 22.927], [5.075, 9.849, 24.399], [8.574, 0.72, 22.926], [6.825, 4.554, 22.443], [7.048, 10.457, 18.305], [3.322, 9.882, 20.294], [1.574, 9.849, 24.397], [2.709, 3.29, 18.444], [10.384, 2.878, 18.644], [3.326, 9.803, 22.442], [10.326, 3.305, 24.027], [1.905, 7.139, 19.157], [1.575, 5.969, 22.927], [1.574, 7.409, 24.451], [9.653, 5.483, 18.616], [8.261, 6.286, 15.75], [1.081, 7.652, 12.639], [4.989, 3.818, 13.861], [8.132, 9.639, 15.647], [5.158, 10.664, 20.777], [6.563, 2.435, 17.232], [1.45, 2.151, 16.076], [10.446, 7.854, 19.073], [2.977, 0.767, 14.726], [2.793, 4.298, 16.488], [6.724, 9.318, 16.817], [6.282, 7.888, 14.352], [1.025, 9.972, 15.615], [7.612, 6.388, 14.074], [-0.028, 7.758, 16.099], [4.91, 4.51, 12.041], [3.329, 3.006, 13.932], [1.93, 8.239, 15.866], [1.441, 5.971, 17.364], [5.227, 6.868, 18.884], [2.196, 6.569, 14.756], [9.385, 1.22, 16.534], [8.203, 3.236, 19.836], [10.259, 2.682, 15.556], [3.84, 7.511, 12.975], [4.055, 2.219, 16.324], [4.615, 4.976, 15.216]]}, "run_times": ["melt and quench of 2 cells with the learned potential PET-MAD, 64 runs (171 atoms): 2,318 to 5,538 s each on 4 vCPUs (AMD EPYC, Intel Xeon).", "r²SCAN relaxation, 128 runs (171 atoms): 137 to 704 s each on 16 vCPUs (AMD EPYC, Intel Xeon).", "HSE06 single point, 4 runs (171 atoms): 494 to 1,164 s each on 16 vCPUs (AMD EPYC, Intel Xeon)."]}